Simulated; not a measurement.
{"material": "Au₃Zn on GaN(0001)", "family": "contacts to nitride semiconductors", "design": {"semiconductor": "GaN", "face": "(0001)", "contact": "Au3Zn"}, "name": "Au₃Zn on GaN(0001)", "semiconductor": "GaN", "semiconductor_face": "(0001)", "contact": "Au3Zn", "contact_structure": "relaxed from COD 1510522", "contact_space_group": "Cmce", "spin": "none, so any magnetic order is left out", "terminating_element": null, "segregated_element": null, "method": "Periodic cells of alternating semiconductor and contact, each with two interfaces and its own orientation of the contact, which takes the strain. The learned potential PET-MAD chose each cell's endings and arrangement. Our DFT code then relaxed all but the semiconductor's middle in r²SCAN (PAW, 480 eV). A barrier joins r²SCAN's Fermi level to the bulk's HSE06 band edges through the electrostatic potential in that middle, with spin–orbit coupling in the valence edge. It is the named face's, and the interface energy is the mean of that face's and the opposite one's. The interface energy is against the bulk semiconductor and the strained contact, whose strain energy is the learned potential's, at the chemical potentials given, which are in the middle of any range that is left free, and against the pure element for any added atoms. That with no reservoir has each cell at the potentials that favour it least, of those that the two crystals allow. A relaxation has settled once its forces are under 0.12 eV/Å and the next step promises under 0.03 eV, or once they are under 0.35 eV/Å and two steps have gained under 0.03 eV.", "check_against_measurements": {"summary": "This method failed its comparison with measurements on such contacts. Against published electron barriers of 13 contacts on GaN and AlN, it was 1.16 eV off (root mean square), though studies of n-type and p-type layers differ by more than that among themselves. Within one study, the difference between two contacts was 1.00 eV off, which is worse than the 0.42 eV of predicting none. AlGaN₂, BN, most compounds and interface energies are unchecked. That comparison came before the search was made to favour stoichiometric faces, and a rerun of most of its cases was still worse than predicting none. The calculated gaps of GaN and AlN are 3.15 and 5.61 eV, against a measured 3.43 (Liu et al., MRS Proceedings) and 6.02 (Physical Review B 82, 075208, 2010). So these values are this method's, and aren't known to be a real contact's.", "properties": {}}, "notes": ["with one cell, the barrier is that of the arrangement found, and another search could give a different one", "on this polar face the barrier is rough, as the potential's slope in the semiconductor's middle is followed in a straight line to the face", "every interface is clean and at 0 K; the search lets the outer 3 to 4 Å of each crystal mix, which for a reactive metal can take up most or all of the contact, as that may be only 11 Å thick", "the search is short and can miss the lowest arrangement, and the barriers have no image lowering or band bending", "the k-mesh is shifted to leave out the zone's centre, so states at a band's very edge aren't sampled; a negative barrier means that the Fermi level lies in the band, and its size is rough", "VASP supplied the band edges' small steps from the k-mesh to the true extrema, and the spin–orbit shift", "in choosing the cells, any more or less N than a stoichiometric face has was priced at whichever end of the semiconductor's range of chemical potentials favours it least", "the search could add or remove outer atoms, so the element that meets the contact needn't be the one that usually ends this face"], "electron_barrier_eV": 0.91, "hole_barrier_eV": 2.24, "hse06_band_gap_eV": 3.15, "interface_energy_J_per_m2": 1.3, "interface_energy_with_no_reservoir_J_per_m2": 1.41, "values_are": "means over the cells", "cells_without_a_result": 0, "barrier_standard_error_eV": 0.27, "barrier_standard_error_is": "from the 0.27 eV by which such a contact's cells usually scatter", "chemical_potentials_against_the_elements_eV": {"Ga": -0.65, "N": -0.65, "Au": -0.1, "Zn": -0.31}, "cells": [{"contact_face": "(001)", "contact_strains_percent": [-2.6, -4.0], "area_angstrom2": 44.0, "formula": "Au33Ga45N45Zn13", "electron_barrier_eV": 0.91, "hole_barrier_eV": 2.24, "interface_energy_J_per_m2": 1.3, "rough_electron_barrier_at_the_opposite_face_eV": 1.84, "k_mesh": [6, 4, 1], "largest_force_eV_per_angstrom": 0.063, "relaxation_settled": true, "thickest_mixed_layer_angstrom": 0.0, "contact_atoms": 46, "contact_atoms_over_3.6_angstrom_from_the_semiconductors": 36, "structure_from_the_learned_potential": {"lattice_angstrom": [[0.0, 5.523, 0.0], [-7.971, -2.761, 0.0], [2.355, 2.107, 41.92]], "species": ["Zn", "Zn", "Au", "Au", "Au", "Au", "Au", "Au", "Zn", "Zn", "Zn", "N", "N", "N", "N", "N", "Ga", "Ga", "Ga", "Ga", "Ga", "N", "N", "N", "N", "N", "Ga", "Ga", "Ga", "Ga", "Ga", "N", "N", "N", "N", "N", "Ga", "Ga", "Ga", "Ga", "Ga", "N", "N", "N", "N", "N", "Ga", "Ga", "Ga", "Ga", "Ga", "N", "N", "N", "N", "N", "Ga", "Ga", "Ga", "Ga", "Ga", "N", "N", "N", "N", "N", "Ga", "Ga", "Ga", "Ga", "Ga", "N", "N", "N", "N", "N", "Ga", "Ga", "Ga", "Ga", "Ga", "N", "N", "N", "N", "N", "Ga", "Ga", "Ga", "Ga", "Ga", "N", "N", "N", "N", "N", "Ga", "Ga", "Ga", "Ga", "Ga", "Au", "Au", "Au", "Au", "Au", "Zn", "Zn", "Au", "Au", "Au", "Au", "Zn", "Zn", "Au", "Au", "Au", "Au", "Au", "Au", "Zn", "Zn", "Au", "Au", "Au", "Au", "Au", "Au", "Zn", "Zn", "Au", "Au", "Au", "Au", "Au", "Au"], "cartesian_positions_angstrom": [[-0.465, 4.6, -15.351], [-5.597, -1.096, -14.989], [-0.337, 1.893, -14.928], [-5.892, 1.753, -14.611], [-3.062, 4.26, -14.49], [-3.142, 1.552, -14.474], [-6.58, -0.249, -12.783], [-0.185, -0.14, -12.884], [-1.42, 2.869, -12.676], [-4.707, 2.891, -12.648], [-3.045, 0.102, -12.439], [-1.591, 2.764, -10.711], [-4.762, 2.776, -10.709], [-0.013, -0.016, -10.675], [-6.373, -0.017, -10.643], [-3.18, 0.012, -10.569], [-6.37, 1.844, -10.108], [-7.98, -0.937, -10.067], [-3.178, 1.873, -10.036], [-4.788, -0.923, -10.035], [-1.572, 4.585, -10.02], [-6.369, 1.844, -8.124], [-0.005, 1.838, -8.1], [-3.186, 1.853, -8.088], [-4.783, -0.923, -8.084], [-1.588, 4.594, -8.074], [-6.381, 0.006, -7.476], [-7.959, -2.762, -7.467], [-3.187, 0.003, -7.465], [-4.787, 2.761, -7.458], [-1.589, 2.757, -7.446], [-6.378, 0.003, -5.514], [-3.188, 0.0, -5.507], [-4.782, 2.76, -5.504], [0.004, -0.0, -5.509], [-1.593, 2.76, -5.496], [0.004, 1.84, -4.871], [-4.783, -0.918, -4.874], [-6.375, 1.84, -4.87], [-1.592, 4.605, -4.872], [-3.188, 1.84, -4.869], [0.0, 1.841, -2.917], [-4.783, -0.92, -2.917], [-6.377, 1.841, -2.917], [-1.594, 4.602, -2.917], [-3.188, 1.841, -2.917], [-6.377, 0.0, -2.277], [-3.188, 0.0, -2.277], [-4.783, 2.761, -2.277], [0.0, 0.0, -2.277], [-1.594, 2.761, -2.277], [-6.377, 0.0, -0.32], [-3.188, 0.0, -0.32], [-4.783, 2.761, -0.32], [0.0, 0.0, -0.32], [-1.594, 2.761, -0.32], [0.0, 1.841, 0.32], [-4.783, -0.92, 0.32], [-6.377, 1.841, 0.32], [-1.594, 4.602, 0.32], [-3.188, 1.841, 0.32], [0.0, 1.841, 2.277], [-4.783, -0.92, 2.277], [-6.377, 1.841, 2.277], [-1.594, 4.602, 2.277], [-3.188, 1.841, 2.277], [-6.377, 0.0, 2.917], [-3.188, 0.0, 2.917], [-4.783, 2.761, 2.917], [0.0, 0.0, 2.917], [-1.594, 2.761, 2.917], [-6.378, -0.001, 4.878], [-3.188, -0.001, 4.878], [-4.786, 2.76, 4.878], [-0.001, -0.0, 4.876], [-1.595, 2.76, 4.878], [-0.001, 1.839, 5.504], [-4.783, -0.92, 5.5], [-6.38, 1.84, 5.504], [-1.592, 4.601, 5.503], [-3.19, 1.842, 5.5], [-0.002, 1.834, 7.469], [-4.781, -0.918, 7.467], [-3.195, 1.845, 7.466], [-6.384, 1.837, 7.471], [-1.591, 4.599, 7.47], [-3.183, 0.005, 8.075], [-4.793, 2.765, 8.078], [-1.595, 2.757, 8.086], [-6.381, -0.005, 8.086], [-0.002, -0.001, 8.1], [-3.17, 0.016, 10.044], [-4.81, 2.776, 10.051], [-1.6, 2.75, 10.051], [-6.379, -0.014, 10.052], [-0.003, -0.006, 10.081], [-3.207, 1.858, 10.688], [-4.77, -0.902, 10.686], [-1.598, 4.588, 10.698], [-6.382, 1.823, 10.701], [-0.004, 1.839, 10.74], [-4.264, -0.118, 13.07], [-3.696, 2.642, 13.076], [-1.44, 4.369, 13.219], [-6.554, 1.552, 13.22], [-0.048, 1.862, 13.248], [-5.832, -1.732, 14.417], [-2.199, 1.05, 14.52], [-0.028, 5.379, 15.539], [-4.06, 2.403, 15.901], [-4.046, -0.36, 15.895], [-0.16, 2.7, 15.968], [-5.965, 0.985, 17.258], [-2.209, 3.724, 17.389], [-1.959, 0.976, 17.409], [-6.179, -1.728, 17.347], [-0.048, 4.721, 18.538], [-4.122, -0.378, 18.869], [-4.131, 2.378, 18.868], [-0.048, 1.975, 19.268], [-5.832, -1.764, 20.473], [-2.301, 1.01, 20.336], [-2.032, 3.765, 20.324], [-6.126, 1.011, 20.449], [-0.156, 5.51, 21.552], [-3.954, 2.39, 21.98], [-3.979, -0.365, 21.958], [-0.19, 2.777, 22.193], [-6.005, 1.077, 23.364], [-2.114, 3.801, 23.726], [-1.955, 0.957, 23.56], [-6.152, -1.74, 23.25], [0.112, 5.093, 24.994], [-4.217, -0.321, 24.88], [-4.156, 2.437, 24.911], [0.042, 2.378, 25.041]]}, "structure_relaxed_in_r2scan": {"lattice_angstrom": [[0.0, 5.523, 0.0], [-7.971, -2.761, 0.0], [2.374, 2.062, 41.904]], "species": ["Zn", "Zn", "Au", "Au", "Au", "Au", "Au", "Au", "Zn", "Zn", "Zn", "N", "N", "N", "N", "N", "Ga", "Ga", "Ga", "Ga", "Ga", "N", "N", "N", "N", "N", "Ga", "Ga", "Ga", "Ga", "Ga", "N", "N", "N", "N", "N", "Ga", "Ga", "Ga", "Ga", "Ga", "N", "N", "N", "N", "N", "Ga", "Ga", "Ga", "Ga", "Ga", "N", "N", "N", "N", "N", "Ga", "Ga", "Ga", "Ga", "Ga", "N", "N", "N", "N", "N", "Ga", "Ga", "Ga", "Ga", "Ga", "N", "N", "N", "N", "N", "Ga", "Ga", "Ga", "Ga", "Ga", "N", "N", "N", "N", "N", "Ga", "Ga", "Ga", "Ga", "Ga", "N", "N", "N", "N", "N", "Ga", "Ga", "Ga", "Ga", "Ga", "Au", "Au", "Au", "Au", "Au", "Zn", "Zn", "Au", "Au", "Au", "Au", "Zn", "Zn", "Au", "Au", "Au", "Au", "Au", "Au", "Zn", "Zn", "Au", "Au", "Au", "Au", "Au", "Au", "Zn", "Zn", "Au", "Au", "Au", "Au", "Au", "Au"], "cartesian_positions_angstrom": [[-0.473, 4.637, -15.372], [-5.608, -1.094, -15.004], [-0.369, 1.911, -14.915], [-5.9, 1.736, -14.608], [-3.063, 4.276, -14.455], [-3.138, 1.566, -14.423], [-6.631, -0.284, -12.773], [-0.187, -0.165, -12.883], [-1.423, 2.894, -12.658], [-4.727, 2.935, -12.663], [-2.952, 0.099, -12.41], [-1.595, 2.766, -10.705], [-4.769, 2.78, -10.731], [-0.018, -0.018, -10.675], [-6.376, -0.015, -10.654], [-3.179, 0.013, -10.556], [-6.376, 1.844, -10.119], [-7.981, -0.94, -10.07], [-3.188, 1.878, -10.038], [-4.794, -0.92, -10.042], [-1.57, 4.585, -10.007], [-6.37, 1.842, -8.129], [-0.006, 1.836, -8.1], [-3.189, 1.853, -8.085], [-4.785, -0.924, -8.086], [-1.588, 4.593, -8.063], [-6.382, 0.005, -7.477], [-7.958, -2.764, -7.466], [-3.19, 0.002, -7.465], [-4.79, 2.76, -7.458], [-1.591, 2.754, -7.444], [-6.378, 0.002, -5.514], [-3.189, 0.001, -5.506], [-4.785, 2.76, -5.503], [0.005, -0.0, -5.507], [-1.593, 2.758, -5.494], [0.004, 1.84, -4.872], [-4.785, -0.919, -4.876], [-6.377, 1.839, -4.871], [-1.593, 4.604, -4.875], [-3.19, 1.84, -4.871], [0.0, 1.841, -2.917], [-4.783, -0.92, -2.917], [-6.377, 1.841, -2.917], [-1.594, 4.602, -2.917], [-3.188, 1.841, -2.917], [-6.377, 0.0, -2.277], [-3.188, 0.0, -2.277], [-4.783, 2.761, -2.277], [0.0, 0.0, -2.277], [-1.594, 2.761, -2.277], [-6.377, 0.0, -0.32], [-3.188, 0.0, -0.32], [-4.783, 2.761, -0.32], [0.0, 0.0, -0.32], [-1.594, 2.761, -0.32], [0.0, 1.841, 0.32], [-4.783, -0.92, 0.32], [-6.377, 1.841, 0.32], [-1.594, 4.602, 0.32], [-3.188, 1.841, 0.32], [0.0, 1.841, 2.277], [-4.783, -0.92, 2.277], [-6.377, 1.841, 2.277], [-1.594, 4.602, 2.277], [-3.188, 1.841, 2.277], [-6.377, 0.0, 2.917], [-3.188, 0.0, 2.917], [-4.783, 2.761, 2.917], [0.0, 0.0, 2.917], [-1.594, 2.761, 2.917], [-6.379, -0.002, 4.878], [-3.188, -0.001, 4.877], [-4.786, 2.76, 4.877], [-0.001, -0.002, 4.876], [-1.595, 2.76, 4.878], [-0.002, 1.837, 5.509], [-4.783, -0.921, 5.504], [-6.381, 1.838, 5.507], [-1.593, 4.6, 5.508], [-3.191, 1.841, 5.504], [-0.003, 1.832, 7.471], [-4.782, -0.919, 7.463], [-3.195, 1.842, 7.463], [-6.385, 1.835, 7.469], [-1.592, 4.596, 7.47], [-3.185, 0.002, 8.087], [-4.792, 2.763, 8.087], [-1.598, 2.753, 8.099], [-6.379, -0.008, 8.098], [-0.002, -0.005, 8.11], [-3.171, 0.011, 10.047], [-4.812, 2.772, 10.047], [-1.606, 2.746, 10.057], [-6.376, -0.014, 10.057], [-0.005, -0.011, 10.086], [-3.212, 1.849, 10.716], [-4.771, -0.912, 10.708], [-1.603, 4.585, 10.705], [-6.38, 1.823, 10.711], [-0.005, 1.844, 10.749], [-4.266, -0.098, 13.07], [-3.76, 2.658, 13.059], [-1.467, 4.323, 13.229], [-6.586, 1.541, 13.225], [-0.02, 1.817, 13.237], [-5.805, -1.752, 14.44], [-2.205, 1.068, 14.442], [-0.066, 5.41, 15.527], [-3.967, 2.425, 15.915], [-4.007, -0.338, 15.904], [-0.181, 2.721, 15.95], [-5.976, 1.042, 17.078], [-2.186, 3.788, 17.377], [-1.93, 1.019, 17.462], [-6.191, -1.687, 17.304], [0.02, 4.691, 18.516], [-4.198, -0.341, 18.84], [-4.191, 2.4, 18.845], [0.003, 1.966, 19.341], [-5.802, -1.765, 20.498], [-2.315, 1.006, 20.249], [-2.044, 3.776, 20.218], [-6.128, 1.03, 20.536], [-0.213, 5.532, 21.516], [-3.875, 2.393, 21.952], [-3.922, -0.364, 21.923], [-0.302, 2.814, 22.212], [-6.016, 1.049, 23.31], [-2.077, 3.781, 23.956], [-1.954, 0.922, 23.61], [-6.15, -1.743, 23.174], [0.167, 5.097, 24.998], [-4.235, -0.354, 24.844], [-4.199, 2.405, 24.871], [0.074, 2.382, 25.028]]}}], "notes_on_the_results": {"notes": ["the search could add or remove atoms at the chemical potentials given, as if from a reservoir, and the interface energy includes what that gained; had the two crystals been their only source, with pure elements left over, the same cells would give 1.41 J/m², or less if those elements reacted in turn"]}, "run_times": ["structure search with the learned potential PET-MAD (136 atoms): 687 s on 16 vCPUs (AMD EPYC).", "r²SCAN relaxation in our DFT code (136 atoms): 273 s on 16 vCPUs (AMD EPYC).", "r²SCAN single point in our DFT code (136 atoms): 2,463 s on 16 vCPUs (Intel Xeon)."]}